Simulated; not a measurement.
{"material": "amorphous In₆₆Zn₁₈W₁₆ oxide", "family": "amorphous oxide semiconductors", "design": {"base": "In", "second": "Zn", "second_percent": 18, "third": "W", "third_percent": 16, "fourth": null, "fourth_percent": 0}, "nominal_atomic_percent": {"In": 24.91, "O": 62.26, "W": 6.04, "Zn": 6.79}, "method": "One cell of this glass, which learned potentials quenched from the melt and DFT then relaxed. One cell's values scatter about the glass's. Springs kept the hot anions from pairing. So fast a quench leaves more disorder than a real glass has, and the composition may really crystallise or unmix. VASP then calculated the cells in r²SCAN+rVV10 at one k-point, without spin. A cell counts as relaxed if no force is over 0.15 eV/Å. A learned potential proposes how the ions follow a strain or a field, and directions in which it slides are pinned. That can leave one cell's modulus a fifth too high. The moduli are Voigt's averages, an upper bound. Neighbours are counted within 1.32 times the cation's usual distance to its three nearest anions, and their means are over the cations. The mean bond length averages each kind of bond's median. The formation energy is from the elements' crystals and molecules, whose runs had their own cutoff and k-meshes, with no correction. The electrons' responses are plain r²SCAN's. ε∞ is from our DFT code, by perturbation theory on a 3×3×3 mesh, with the cells as VASP had relaxed them. The ions' part of κ is VASP's, with Born charges from a finite field at one k-point. The spectrum is VASP's, of independent electrons on a 3×3×3 mesh, with the empty bands raised by HSE06's shift. Tauc's line is fitted where α is 30,000 to 200,000 per cm, and no gap is given where it ends well below the cells' lowest transitions. The index is at 633 nm, from our DFT code's ε∞, with that spectrum's dispersion.", "check_against_measurements": {"summary": "Against measurements on dense films and bulk glasses of oxides and oxynitrides, this method's mean error, and its root-mean-square error in a change, were: density 1% low and 5% (45 cases); Young's modulus 18% low and 21% (29 cases); index 1% high and 3% (34 cases); dielectric constant κ 3% low and 37% (76 cases); Tauc gap 13% low and 23% (31 cases, and 1 with no value). Over amorphous materials of all sorts, they were 1% high and 2% for 50 bond lengths, and 1% high and 13% for 53 coordination numbers. No formation energy or thermal conductivity was compared. Those cases had ε∞ from VASP's finite field at one k-point, so the index and κ with our DFT code's ε∞ haven't been compared with measurements.", "properties": {"density": {"bar": "met", "least_change_taken_as_resolved": "12%"}, "Young's modulus": {"bar": "missed, with an error in a change of 21% (23% among films), against a bar of 11% and 64% for predicting no change", "least_change_taken_as_resolved": "26%"}, "refractive index": {"bar": "missed, with an error in a change of 4.1% among films, against a bar of 3.5% and 19% for predicting no change", "least_change_taken_as_resolved": "7%"}, "dielectric constant κ": {"bar": "missed, with an error in a change of 37% (45% among films), against a bar of 15% and 90% for predicting no change", "least_change_taken_as_resolved": "57%"}, "mean bond length": {"bar": "missed, with an error in a change of 2.7% among films, against a bar of 2% and 22% for predicting no change", "least_change_taken_as_resolved": "4%"}, "mean coordination number": {"bar": "missed, with an error in a change of 13% (15% among films), against a bar of 10% and 69% for predicting no change", "least_change_taken_as_resolved": "17%"}}}, "atoms_in_the_cell": {"In": 26, "O": 64, "W": 6, "Zn": 7}, "density_g_per_cm3": 6.894, "youngs_modulus_gpa": 106.109, "mean_coordination": 5.359, "mean_bond_length_angstrom": 2.093, "formation_energy_ev_per_atom": -1.874, "static_dielectric_constant": 16.345, "refractive_index": 2.155, "tauc_gap_ev": 3.095, "bulk_modulus_gpa": 94.937, "shear_modulus_gpa": 40.385, "electronic_dielectric_constant": 4.41, "hse06_gap_between_levels_at_gamma_ev": 2.907, "failures": [], "structure_from_the_learned_potential": {"cubic_cell_side_angstrom": 11.049, "positions_angstrom": {"In": [[9.184, 5.242, 6.483], [6.899, 2.284, 7.767], [6.29, 5.069, 4.312], [2.977, 4.741, 3.116], [10.72, 8.901, 6.548], [2.866, 7.705, 1.973], [3.442, 5.341, 10.247], [5.768, 2.924, 1.794], [0.479, 10.212, 1.106], [8.445, 2.608, 4.876], [2.886, 1.296, 1.581], [2.342, 10.131, 4.511], [6.119, 6.24, 1.419], [4.56, 7.711, 4.881], [8.253, 0.093, 2.373], [4.328, 10.791, 7.153], [1.48, 1.591, 6.449], [3.893, 2.31, 9.455], [3.986, 8.995, 10.42], [6.777, 8.434, 7.87], [8.883, 3.282, 0.924], [7.817, 7.987, 4.399], [0.786, 7.809, 9.886], [5.409, 9.809, 2.177], [6.605, 0.229, 10.659], [4.892, 1.893, 4.803]], "O": [[10.959, 10.543, 8.484], [4.73, 9.209, 8.479], [4.946, 5.76, 5.756], [1.745, 3.074, 2.555], [0.635, 10.742, 5.758], [7.724, 6.107, 5.391], [6.918, 9.939, 3.596], [8.655, 0.715, 4.402], [0.833, 5.167, 3.824], [1.949, 3.626, 9.921], [5.455, 5.438, 10.684], [2.972, 7.275, 9.564], [2.623, 5.659, 1.109], [0.404, 2.282, 4.754], [10.956, 4.74, 7.629], [7.703, 6.718, 10.921], [3.682, 3.691, 4.813], [2.849, 0.874, 8.3], [2.985, 6.713, 3.807], [4.629, 10.738, 0.388], [0.435, 5.711, 10.027], [6.589, 3.01, 4.039], [4.1, 2.657, 0.431], [6.001, 6.569, 8.391], [8.945, 0.414, 10.339], [4.709, 1.273, 2.791], [4.984, 4.752, 2.58], [10.649, 6.677, 5.74], [9.942, 2.123, 2.469], [4.802, 7.959, 1.033], [5.686, 1.223, 9.066], [1.387, 0.781, 0.127], [9.028, 8.802, 7.928], [7.37, 1.626, 1.13], [9.95, 3.397, 10.184], [3.387, 9.044, 6.121], [9.124, 9.359, 5.288], [4.159, 4.234, 8.575], [5.276, 3.173, 6.676], [1.022, 7.977, 7.813], [7.395, 9.625, 9.473], [10.499, 4.423, 1.733], [2.884, 6.027, 6.991], [6.016, 0.672, 6.22], [8.535, 5.927, 8.448], [10.268, 8.988, 10.677], [6.212, 7.072, 3.361], [2.024, 8.898, 0.34], [3.854, 9.152, 3.371], [9.467, 7.07, 3.32], [2.287, 3.489, 6.864], [10.041, 10.161, 2.495], [7.323, 4.398, 1.563], [0.384, 2.219, 8.286], [3.246, 0.754, 5.539], [7.118, 3.824, 9.374], [7.282, 9.793, 1.017], [0.787, 8.474, 4.407], [6.318, 8.688, 5.905], [0.69, 7.253, 2.034], [9.689, 4.157, 4.386], [8.351, 3.321, 6.767], [1.771, 10.95, 2.687], [8.417, 0.545, 7.639]], "W": [[0.109, 6.92, 3.758], [0.011, 3.319, 3.306], [0.288, 3.843, 9.176], [7.086, 5.625, 9.484], [3.836, 4.411, 6.643], [9.171, 10.507, 8.832]], "Zn": [[7.394, 10.564, 5.459], [10.36, 10.728, 4.317], [1.028, 6.167, 6.925], [0.685, 5.516, 0.891], [3.139, 7.894, 7.684], [8.41, 8.554, 0.017], [1.173, 0.678, 9.346]]}}, "structure_relaxed_by_dft": {"cubic_cell_side_angstrom": 11.029, "positions_angstrom": {"In": [[9.167, 5.243, 6.488], [6.901, 2.27, 7.753], [6.3, 5.053, 4.303], [2.968, 4.733, 3.119], [10.706, 8.894, 6.543], [2.853, 7.7, 1.972], [3.423, 5.323, 10.227], [5.756, 2.93, 1.783], [0.465, 10.197, 1.106], [8.45, 2.602, 4.868], [2.867, 1.307, 1.575], [2.336, 10.11, 4.51], [6.098, 6.245, 1.423], [4.549, 7.697, 4.875], [8.238, 0.111, 2.368], [4.334, 10.758, 7.142], [1.472, 1.587, 6.439], [3.881, 2.301, 9.437], [3.974, 8.982, 10.402], [6.788, 8.39, 7.86], [8.857, 3.279, 0.904], [7.798, 7.987, 4.393], [0.777, 7.801, 9.863], [5.377, 9.852, 2.189], [6.586, 0.23, 10.632], [4.893, 1.877, 4.792]], "O": [[10.96, 10.501, 8.474], [4.74, 9.182, 8.47], [4.94, 5.741, 5.732], [1.746, 3.061, 2.541], [0.636, 10.727, 5.754], [7.709, 6.11, 5.403], [6.899, 9.932, 3.6], [8.66, 0.714, 4.389], [0.834, 5.147, 3.805], [1.957, 3.604, 9.9], [5.437, 5.418, 10.672], [2.964, 7.262, 9.561], [2.622, 5.655, 1.11], [0.385, 2.28, 4.744], [10.941, 4.726, 7.589], [7.668, 6.724, 10.905], [3.676, 3.666, 4.808], [2.853, 0.857, 8.283], [2.963, 6.703, 3.814], [4.6, 10.739, 0.373], [0.444, 5.698, 9.985], [6.588, 2.992, 4.024], [4.091, 2.664, 0.431], [5.981, 6.528, 8.365], [8.938, 0.416, 10.339], [4.711, 1.24, 2.775], [4.972, 4.744, 2.584], [10.632, 6.67, 5.72], [9.934, 2.102, 2.423], [4.791, 7.963, 1.04], [5.669, 1.217, 9.042], [1.357, 0.803, 0.141], [9.022, 8.769, 7.923], [7.347, 1.637, 1.118], [9.931, 3.388, 10.15], [3.38, 9.029, 6.115], [9.108, 9.345, 5.284], [4.172, 4.222, 8.556], [5.282, 3.159, 6.658], [1.03, 7.959, 7.796], [7.385, 9.606, 9.463], [10.465, 4.42, 1.717], [2.897, 6.015, 6.998], [6.022, 0.666, 6.22], [8.515, 5.912, 8.452], [10.23, 8.981, 10.635], [6.195, 7.063, 3.369], [2.005, 8.901, 0.331], [3.841, 9.138, 3.37], [9.438, 7.053, 3.312], [2.274, 3.486, 6.862], [10.006, 10.128, 2.479], [7.313, 4.413, 1.562], [0.377, 2.204, 8.257], [3.246, 0.752, 5.533], [7.112, 3.79, 9.378], [7.251, 9.795, 1.024], [0.784, 8.476, 4.39], [6.297, 8.671, 5.904], [0.686, 7.243, 2.023], [9.659, 4.166, 4.344], [8.35, 3.316, 6.756], [1.759, 10.933, 2.687], [8.42, 0.534, 7.636]], "W": [[0.105, 6.91, 3.754], [0.001, 3.312, 3.283], [0.295, 3.835, 9.146], [7.059, 5.598, 9.487], [3.839, 4.399, 6.631], [9.168, 10.469, 8.842]], "Zn": [[7.407, 10.554, 5.463], [10.359, 10.703, 4.295], [1.039, 6.154, 6.911], [0.682, 5.511, 0.881], [3.161, 7.874, 7.682], [8.378, 8.546, 0.028], [1.177, 0.677, 9.334]]}}, "run_times": ["r²SCAN response to a field in our DFT code, 4 runs (98 to 103 atoms): 29 to 35 s each on one H100."]}